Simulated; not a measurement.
{"what": "the O 1s XPS line, atom by atom", "series": ["the O 1s line in this stack, by the atom's bonds and depth, with typical atoms of the commonest and the most unlike bondings"], "stack": "SiO₂ on 3C-SiC(001)", "model": "The clean cell has 270 atoms and is 11.1 × 11.1 Å in the plane. It repeats 14 Å of 3C-SiC and 11 Å of amorphous SiO₂, with no vacuum. In the plane the 3C-SiC has r²SCAN's lattice constant (a = 4.357 Å). The film is one small, fully bonded network of about 2.2 g/cm³, which stands in for the glass. Interface 1 has 24 Si–O bonds to the film. Interface 2 has 25 Si–O bonds to the film. The cell is one of 48 networks that were annealed by switching bonds under a model of springs, with four H atoms on chosen sorts of site. The learned potential PET-MAD relaxed the lowest, and r²SCAN chose among eight for a low energy, a clean gap, a small field in the channel and a usual density. The cell was aged until 47 anneals and pushes with PET-MAD proposed nothing that r²SCAN put 0.01 eV lower. r²SCAN then relaxed its atoms and its period. A real interface has many local structures, and this is only one.", "method": "XPS binding energies by ΔSCF in VASP 6.6.1, with plane waves to 420 eV and PAW potentials, in the screened hybrid HSE06, the meta-GGA r²SCAN and the GGA PBEsol, each self-consistent. A binding energy is the total energy with one core electron taken from one atom, less the ground state's, with the atoms held. The valence electrons relax about the hole. The hole is spherical and has no spin, and the other core electrons are frozen, so there are no multiplets, spin–orbit splittings, satellites or widths. The structures were relaxed beforehand in our DFT code's HSE06. The runs have the one k-point (¼, ¼, ¼). The electron leaves the cell, and the hole's periodic images are removed by this study's own solution of Komsa and Pasquarello's model, with the layers' calculated optical permittivities. That leaves a lone hole at its nearest interface, with the thick layer on each side going on for ever, and with any layer of under 8.5 Å between them as it is. No layer has free carriers. The PAW files are C, H, O and Si_GW. VASP's warning from BRMIX comes once, as a charged cell's run starts from neutral atoms' densities, and is harmless there. Where mixing didn't settle, a run went on by direct minimisation, and any error from FEXCP is that first try's.", "known_errors": "Against measurements, this study's HSE06 values (r²SCAN's at metals) were off on average by 0.32 eV (28.4%) in 55 shifts of atoms at interfaces or defects (with the right sign in 50 of the 51 of 0.3 eV or more), 0.33 eV (12.1%) in 16 shifts between layers (with the right sign in 16 of the 16 of 0.3 eV or more) and 0.42 eV (42% of a typical shift of 1 eV) in 38 lines counted from another element's or from a metal's Fermi level. Our marks are 25% with nine right signs in ten for each of the first two groups, and 0.5 eV for the third. By those, the first misses. Without GeO₂'s values, whose miss led us to change Ge's PAW file, the first group was 0.29 eV (26.6%) off, and the first misses. 49 more measured values have no calculated one. A measured peak's assignment to a bonding is itself often inferred, and some were measured on another shell, as Ga's and Ge's 3d. Of the shifts in the first two groups, O's 12 were 0.50 eV (32.1%) off. As a test of the frozen core, HSE06's shifts between gas molecules were set against all-electron ΔSCF in PySCF: O 1s was, on average over 15 shifts, 0.02 eV (1%) off. In r²SCAN, a cell of twice the area moved six shifts in three clean stacks by up to 0.04 eV (4% of a shift of 1 eV), and a 4 × 4 mesh of k-points by up to 0.01. A shift between two layers includes this model's interface dipole. Its error can only be judged from the band offsets, which have the functional's own error too. In our DFT code's HSE06 its barrier for electrons from the valence edge of 3C-SiC into amorphous SiO₂, as a mean over its interfaces, is 0.64 eV (11%) under one laboratory's measurement.", "conventions": "A shift is positive where the binding energy is higher, and counts from a layer's mean line in the clean stack: O 1s from that of the amorphous SiO₂. A mean line is that of the layer's regular inner atoms, with their mean initial state and the mean screening of up to three of them. A shift's initial-state part is that of the core's Kohn–Sham level in the ground state, and its final-state part is the rest, which comes from how the hole is screened. Each binding energy is calculated as a difference from the same line in a gas, and put on an absolute scale by the measured O 1s at 539.9 eV in H₂O (as given in Huang, J. Chem. Theory Comput., 20, 7990, 2024). A shift uses no measured value. The valence edge of 3C-SiC is its bulk's, at the layer's middle in the clean stack, in each functional's own bands, and a crystal's includes spin–orbit coupling. Its distance from this cell's last filled level is our DFT code's, with r²SCAN's for PBEsol. A measurement from the Fermi level is higher by that level's height over the edge. An IAO charge is an atom's charge in our DFT code's intrinsic atomic orbitals, in HSE06, without the hole. Atoms keep their numbers in the clean stack. A depth counts from the plane that divides two layers, which an interface's own atoms can lie on either side of. Both interfaces are 3C-SiC(001) under SiO₂.", "mean_lines": [{"line": "O 1s", "layer": "amorphous SiO₂", "inner_atoms": 29, "of_which_a_hole_counts_in_the_mean": 3, "shift_eV": "the zero", "O 1s binding energy from the valence edge of 3C-SiC, eV": {"HSE06": 530.69, "r²SCAN": 531.18, "PBEsol": 531.44}, "standard_deviation_of_their_initial_state_shifts_in_PBEsol_eV": 0.16, "slope_of_the_layer's_initial_state_shifts_along_z_in_PBEsol_eV_per_nm": -0.13, "part of the line that is screening by the other layers, in the continuum model, eV": -0.16}], "atoms_with_a_hole": [{"atom": "O263", "place": "at interface 1", "bonds_angstrom": {"Si162": 1.598, "Si163": 1.628}, "bond_angles_degrees": [120], "iao_charge": -0.89, "O 1s shift, eV": {"HSE06": -0.83, "r²SCAN": -0.83, "PBEsol": -0.83}, "parts_of_PBEsol's_shift_eV": {"initial_state": -0.02, "final_state": -0.81}}, {"atom": "O173", "place": "3.5 Å into the amorphous SiO₂ from interface 1", "bonds_angstrom": {"H174": 0.958, "Si177": 1.613}, "bond_angles_degrees": [120], "iao_charge": -0.86, "O 1s shift, eV": {"HSE06": 0.22, "r²SCAN": 0.22, "PBEsol": 0.18}, "parts_of_PBEsol's_shift_eV": {"initial_state": -0.31, "final_state": 0.49}}, {"atom": "O269", "place": "5.5 Å into the amorphous SiO₂ from interface 2", "bonds_angstrom": {"Si175": 1.617, "Si177": 1.62}, "bond_angles_degrees": [139], "iao_charge": -0.94, "O 1s shift, eV": {"HSE06": -0.12, "r²SCAN": -0.11, "PBEsol": -0.11}, "parts_of_PBEsol's_shift_eV": {"initial_state": -0.15, "final_state": 0.04}}, {"atom": "O212", "place": "5.4 Å into the amorphous SiO₂ from interface 2", "bonds_angstrom": {"Si183": 1.606, "Si193": 1.607}, "bond_angles_degrees": [139], "iao_charge": -0.94, "O 1s shift, eV": {"HSE06": -0.16, "r²SCAN": -0.15, "PBEsol": -0.16}, "parts_of_PBEsol's_shift_eV": {"initial_state": -0.15, "final_state": -0.01}}, {"atom": "O256", "place": "5.0 Å into the amorphous SiO₂ from interface 2", "bonds_angstrom": {"Si182": 1.616, "Si195": 1.619}, "bond_angles_degrees": [170], "iao_charge": -0.92, "O 1s shift, eV": {"HSE06": 0.15, "r²SCAN": 0.17, "PBEsol": 0.16}, "parts_of_PBEsol's_shift_eV": {"initial_state": 0.18, "final_state": -0.02}}], "agreement_of_the_functionals_on_those_shifts": {"margin": 0.1, "all methods": {"on_each_atom's_sign": {"agree": 5, "disagree": 0}, "on_each_pair's_order": {"agree": 8, "disagree": 0, "too_close_to_tell": 2}}, "r²SCAN against HSE06": {"on_each_atom's_sign": {"agree": 5, "disagree": 0}, "on_each_pair's_order": {"agree": 8, "disagree": 0, "too_close_to_tell": 2}, "mean_difference": 0.008, "mean_absolute_difference_as_percent_of_the_mean_size": 2.7, "mean_absolute_difference_in_changes_between_atoms_as_percent_of_their_mean_size": 2.1}, "PBEsol against HSE06": {"on_each_atom's_sign": {"agree": 5, "disagree": 0}, "on_each_pair's_order": {"agree": 8, "disagree": 0, "too_close_to_tell": 2}, "mean_difference": -0.004, "mean_absolute_difference_as_percent_of_the_mean_size": 4.1, "mean_absolute_difference_in_changes_between_atoms_as_percent_of_their_mean_size": 4.6}}, "PBEsol's initial-state shifts of all the O atoms, with no hole": [{"layer": "amorphous SiO₂", "bonded_to": "one H and one Si", "atoms": 1, "mean_eV": -0.31}, {"layer": "amorphous SiO₂", "bonded_to": "two Si", "atoms": 72, "mean_eV": -0.01, "range_eV": [-0.29, 0.41]}], "median minutes for one hole on 32 CPUs, with each functional starting from the last one's orbitals": {"PBEsol": 2.5, "r²SCAN": 3.2, "HSE06": 15.7}, "run_times": ["single points of the ground state in VASP, in PBEsol, then r²SCAN, then HSE06 (270 atoms): 1,950 s on 32 vCPUs (AMD EPYC).", "single points with a core hole in VASP, in PBEsol, then r²SCAN, then HSE06, 5 runs (270 atoms): 1,086 to 1,419 s each on 32 vCPUs (AMD EPYC, Intel Xeon)."]}